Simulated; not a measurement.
{"formula": "Ba6In5N", "space_group": "R-3c", "property": "surface energy and work function", "of": {"face": "(0 0 0 1)", "termination": "half a plane of In, with 3 Ba at 2.15 Å beneath it as cut"}, "method": {"name": "r²SCAN on a slab", "program": "dft", "known_error": "In our r²SCAN tests on four faces of Fe and Ni, work functions were 0.25 to 1.0 eV too low, and Fe's mean surface energy matched measurement; other magnets' are untested."}, "notes": ["The slab was started in the crystal's magnetic order, and no other was tried at the face.", "The surface stress is rough: in our test on one face of a metal, it went from 0.8 to 1.9 N/m with the mesh and the thickness.", "The cut leaves half of one plane on each side, and a face that ends in a whole plane can have very different values.", "The cut breaks 15.2 Ba–In (3.57 to 3.88 Å) and 5.1 In–In (3.06 Å) bonds per nm², for the two new faces together.", "The slab is bare and stoichiometric. A learned potential (PET-OMat) chose its cut and starting positions, from which r²SCAN relaxed it. A reconstruction may have been missed, and no other thickness was tried."], "caution": "The crystal's structure or ground state is in some doubt; see the notes after the results.", "structure": {"cell": {"a": 8.276, "c": 44.361}, "sites": [["Ba", "36f", 0.0178, 0.4505, 0.2016], ["In", "12c", 0, 0, 0.1937], ["In", "18e", 0.7858, 0, 0.25], ["N", "6b", 0, 0, 0]], "relaxed_in": "r²SCAN", "starting_structure": "a measured one from the Crystallography Open Database", "slab": {"atoms": 48, "thickness_A": 14.8, "surface_cell": {"a": 8.28, "b": 14.33, "gamma": 90.0}}}, "values": {"surface_energy_J_per_m2": 0.68, "work_function_eV": 3.6, "tensile_surface_stress_averaged_over_directions_N_per_m": 0.1, "outer_atoms_move_out_from_slab_middle_A": {"In": -0.15}}, "ground_state": {"method": "r²SCAN", "program": "dft", "energy_above_hull_meV_per_atom": 0, "magnetic_order": "ferromagnetic", "kind_of_order_is_decided_in_this_method": false}, "notes_on_the_results": {"notes": ["Another cut of this face gives 0.6 J/m².", "The remaining notes are on the crystal's structure and ground state.", "The magnetic order is undecided, since a rougher run with opposed spins, which are slight within the atomic spheres, ended near or below parallel spins and wasn't followed up. DFT often gives a metal weak moments that the real one lacks, so this one's may not be real."]}, "run_times": {"this_property": ["The learned potential PET-OMat, first guess at the structure, which DFT may not use (24 atoms): 8 s on 4 vCPUs (AMD EPYC).", "The learned potential PET-OMat, screening and relaxations of candidate slabs, 3 runs (at most 96 atoms): from 81 s (1 face) to 8.1 min (14 faces) on 16 vCPUs, summing to 12 min.", "r²SCAN relaxation in a fixed cell, 5 runs (48 atoms, 15 k-points, spin-polarised, cell with vacuum): from 3.7 min to 14 min (both of those: 6 steps) on 16 vCPUs (AMD EPYC), summing to 44 min.", "r²SCAN relaxation in a fixed cell (96 atoms, 9 k-points, spin-polarised, cell with vacuum, 6 steps): 14 min on 32 vCPUs (AMD EPYC).", "r²SCAN single point, 13 runs (spin-polarised): from 3.9 min to 25 min (both of those: 48 atoms, 28 k-points, cell with vacuum) on 16 vCPUs (AMD EPYC), summing to 2.1 h.", "r²SCAN single point (96 atoms, 16 k-points, spin-polarised, cell with vacuum): 38 min on 32 vCPUs (Intel Xeon).", "Together these used 77 vCPU-hours.", "These runs were for 6 cuts of its faces together."]}}